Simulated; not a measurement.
{"formula": "BaCa2Al", "space_group": "P4mm", "property": "magnetic moments under pressure", "method": {"name": "r²SCAN, from cells of slightly less and more volume with the shape and atoms relaxed, at 0 K", "program": "dft", "known_error": "In our tests of r²SCAN on three strongly magnetic metals, the net moment's fall with pressure was within 12% of the measured one in two of them, but three times too small in YFe₂, and in 29 crystals whose d ln m/d ln V was 1 or more, another meta-GGA found no magnetic order in half, and typically differed by a factor of two in the rest."}, "caution": "The crystal's structure or ground state is in some doubt; see the notes after the results.", "structure": {"cell": {"a": 4.003, "c": 9.754}, "sites": [["Ba", "1a", 0, 0, 0], ["Ca", "1a", 0, 0, 0.3824], ["Ca", "1b", 0.5, 0.5, 0.6569], ["Al", "1b", 0.5, 0.5, 0.2281]], "relaxed_in": "r²SCAN", "starting_structure": "a calculated one from the Alexandria database"}, "values": {"log_moment_slope_with_log_volume": 1.21, "hydrostatic_bulk_modulus_GPa": 19.8}, "ground_state": {"method": "r²SCAN", "program": "dft", "energy_above_hull_meV_per_atom": 75, "magnetic_order": "ferromagnetic", "kind_of_order_is_decided_in_this_method": false}, "notes_on_the_results": {"notes": ["With 2% less and more volume (steps of 0.02 in ln V), and the shape and atoms relaxed, in the same magnetic order, the pressure changes by +0.41 and −0.38 GPa, which is a bulk modulus of 19.8 GPa. Each 1% of volume changes a by 0.29% and c by 0.42%.", "The integral of the spin density's size, which is 0.16 μB per atom, changes by −2.35% when squeezed and by +2.49% when stretched, so d ln m/d ln V is 1.21. The net moment changes by −0.001 and +0.001 μB per formula unit.", "The remaining notes are on the crystal's structure and ground state.", "The magnetic order is undecided, since a rougher run with opposed spins, which are slight within the atomic spheres, ended near or below parallel spins and wasn't followed up. DFT often gives a metal weak moments that the real one lacks, so this one's may not be real."]}, "run_times": {"this_property": ["r²SCAN relaxation in a fixed cell, 5 runs (4 atoms, 1,352 k-points, spin-polarised): from 30 s (1 step) to 74 s (3 steps) on 16 vCPUs (Intel Xeon), summing to 3.7 min."]}}